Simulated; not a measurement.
{"formula": "CsMg2Zn2P3", "space_group": "Pmmm", "property": "electric field gradients and quadrupole couplings", "method": {"name": "r²SCAN", "program": "dft", "known_error": "In our tests on 74 crystals, 83 quadrupole couplings of various elements lay typically 10% from the measured ones, and within 25% four times in five, though small ones can be far off."}, "notes": ["The gradients are for atoms at rest. Vzz is the tensor's principal value of largest size. A coupling is the size of eQVzz/h, for the isotope's tabulated quadrupole moment Q (Stone, IAEA, INDC(NDS)-0833, 2021). A site's number counts its element's sites in the structure's order.", "The remaining notes are on the crystal's structure and ground state.", "The gap in r²SCAN is typically 20 to 30% too narrow, by our tests."], "caution": "Some of these results are doubtful; see the notes after them.", "structure": {"cell": {"a": 4.092, "b": 4.32, "c": 10.518}, "sites": [["Cs", "1a", 0, 0, 0], ["Mg", "2s", 0.5, 0, 0.3483], ["Zn", "2r", 0, 0.5, 0.345], ["P", "1c", 0, 0, 0.5], ["P", "2t", 0.5, 0.5, 0.2266]], "relaxed_in": "r²SCAN", "starting_structure": "a calculated one from the Open Quantum Materials Database"}, "values": {"sites": {"Cs": {"Vzz_1e21_V_per_m2": -3.35, "asymmetry": 0.45, "isotope": "133Cs", "quadrupole_coupling_size_MHz": 0.278, "highest_NQR_line_MHz": 0.058}, "Mg": {"Vzz_1e21_V_per_m2": -1.32, "asymmetry": 0.55, "isotope": "25Mg", "quadrupole_coupling_size_MHz": 6.36, "highest_NQR_line_MHz": 1.81}, "Zn": {"Vzz_1e21_V_per_m2": -8.56, "asymmetry": 0.21, "Vzz_axis": "along a", "isotope": "67Zn", "quadrupole_coupling_size_MHz": 25.3, "highest_NQR_line_MHz": 7.51}, "P1": {"Vzz_1e21_V_per_m2": -4.71, "asymmetry": 0.96}, "P2": {"Vzz_1e21_V_per_m2": 4.18, "asymmetry": 0.67}}}, "ground_state": {"method": "r²SCAN", "program": "dft", "energy_above_hull_meV_per_atom": 0, "magnetic_order": "none"}, "notes_on_the_results": {"notes": ["Where the asymmetry is near 1, Vzz's sign and axis say little."]}, "run_times": {"this_property": ["r²SCAN single point with electric field gradients (8 atoms, 210 k-points): 13 s on 4 vCPUs (Intel Xeon)."]}}